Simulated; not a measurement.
{"formula": "CaNiCu", "space_group": "Imma", "property": "relaxed structure and formation energy", "method": {"name": "r²SCAN", "program": "dft", "known_error": "On alloys and other crystals with few anions or none in our tests, it missed measured formation enthalpies by 0.05 eV per atom and volumes by 1.5% on average. Its competing phases and elements may have used one too. Put on one zero, their energies agreed within 0.13 meV per atom in nine of ten, but about one magnetic run in fifty ended in another state."}, "notes": ["A learned potential took the relaxation's first steps, and DFT finished it. No distortion of lower symmetry was looked for, except any that an order of spins or orbitals brings, so the crystal may be unstable against one.", "The hull is built from a list of measured and predicted phases of these elements, in the same method. Most of those were relaxed by a learned potential and then loosely by DFT, which in a few left the potential's cell as it was.", "In our tests the cohesive energies of 22 transition metals missed by 0.4 eV per atom on average, and a compound carries its elements' errors in proportion.", "The states at the Fermi level are averaged over about 0.1 eV.", "The formation energy is relative to fcc Ca, ferromagnetic fcc Ni and fcc Cu.", "Our list of phases has no other structure of this formula, so none was compared."], "values": {"formation_energy_eV_per_atom": -0.11, "energy_above_hull_meV_per_atom": 7, "cohesive_energy_eV_per_atom": 3.65, "band_gap_eV": 0.0, "states_at_fermi_level_per_eV_per_atom": 0.33, "unenhanced_sommerfeld_coefficient_mJ_per_K2_per_mol_of_atoms": 0.78, "density_g_per_cm3": 5.67, "volume_Å3_per_atom": 15.84, "magnetic_order": "none", "dimensions_of_bonding": 3, "is_polar": false, "nearest_neighbours_Å": {"Cu–Cu": 2.54, "Ni–Cu": 2.56, "Ca–Ni": 2.99}, "neighbours": {"Ca": "6 Ni at 2.99 Å, 6 Cu (2 at 3.01 and 4 at 3.02 Å) and 4 Ca (2 at 3.10 and 2 at 3.17 Å)", "Ni": "4 Cu at 2.56 Å, 2 Ni at 2.59 Å and 6 Ca at 2.99 Å [icosahedron]", "Cu": "2 Cu at 2.54 Å, 4 Ni at 2.56 Å and 6 Ca (2 at 3.01 and 4 at 3.02 Å) [icosahedron]"}, "lowest_mixture_of_other_formulas": [{"formula": "CaNi2", "space_group": "Fd-3m", "share_of_atoms": 0.5, "formation_energy_eV_per_atom": -0.121, "structure_is_from": "the Materials Project"}, {"formula": "CaCu5", "space_group": "P6/mmm", "share_of_atoms": 0.25, "formation_energy_eV_per_atom": -0.115, "structure_is_from": "the Materials Project"}, {"formula": "CaCu", "space_group": "P2_1/m", "share_of_atoms": 0.25, "formation_energy_eV_per_atom": -0.108, "structure_is_from": "the Materials Project"}], "energy_above_that_mixture_meV_per_atom": 7}, "structure": {"cell": {"a": 5.072, "b": 5.179, "c": 7.237}, "sites": [["Ca", "4e", 0, 0.25, 0.6269], ["Ni", "4a", 0, 0, 0], ["Cu", "4c", 0.25, 0.25, 0.25]], "relaxed_in": "r²SCAN", "before_relaxation": {"source": "a calculated one from the Open Quantum Materials Database", "space_group": "Imma", "cell": {"a": 5.11, "b": 5.227, "c": 7.295}, "sites": [["Ca", "4e", 0, 0.25, 0.6269], ["Ni", "4a", 0, 0, 0], ["Cu", "4c", 0.25, 0.25, 0.25]]}}, "notes_on_the_results": {"notes": ["The relaxed crystal is itself among the listed phases, one from OQMD.", "No lower state came from starting with parallel spins."]}, "run_times": {"relaxation_and_ground_state": ["The learned potential PET-OMat, first guess at the structure, which DFT may not use (6 atoms): 10 s on 4 vCPUs (Intel Xeon).", "r²SCAN single point, 5 runs (6 atoms): from 13 s (5×5×5 k-mesh, spin-polarised) to 27 s (10×10×10 k-mesh) on 4 vCPUs (AMD EPYC), summing to 90 s.", "r²SCAN relaxation (6 atoms, 432 k-points, 5 steps): 23 s on 4 vCPUs (AMD EPYC).", "r²SCAN single point with band energies (6 atoms, 8×8×8 k-mesh, bands at 371 k-points): 14 s on 16 vCPUs (AMD EPYC).", "Together these used 12 vCPU-minutes."]}}